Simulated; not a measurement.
{"series": "Permittivity and gap: a (hkl) superlattice of perovskite SrTiO₃ and CaZrO₃, with 1 and 1 planes of cations in turn, stress-free", "what_changes": "the layers' plane", "about": "These values are gathered from the members' own records, and the series may have further members that aren't given here. A pair of members is compared in the methods that have both. The methods disagree on it if two put it in opposite orders, each by more than any stated margin, and it's otherwise too close to tell if one is within that margin. Signs are counted likewise. A percentage is null where the mean size is within the margin. Agreement between methods doesn't show that they're right.", "quantities": [{"quantity": "1000 over the static permittivity normal to the layers", "methods_and_checks": ["DFT in VASP at 0 K, in small ordered cells, from structures that the learned potential PET-MAD proposed. Each functional has its own relaxations. A ferroelectric cell's permittivity is that of one frozen domain. So a dopant or strain that makes it more polar can lower it here, and yet raise it at room temperature, by bringing the Curie point nearer. No such permittivity has a check against measurements. Of the checks against measurements that bear on such cells, r²SCAN+rVV10 passed 2 and missed 2, as the members' records say. None was of a superlattice. Undoped SrTiO₃ is slightly ferroelectric here in r²SCAN+rVV10 and PBEsol, but not in the LDA, so a change that undoes this can raise its permittivity. The real crystal isn't polar even when cold, because of its ions' quantum motion, which is left out here."], "members": [{"member": "(001)", "note": "By formal charges, its ions' shifts give a polarisation in µC/cm² of 20.2 in r²SCAN+rVV10, 22.1 in PBEsol and 21.1 in the LDA. Its own record lists a doubt.", "r²SCAN+rVV10": 15.2, "PBEsol": 12.0, "LDA": 13.1}, {"member": "(110)", "note": "By formal charges, its ions' shifts give a polarisation in µC/cm² of 27.1 in r²SCAN+rVV10, 27.9 in PBEsol and 27.4 in the LDA. Its own record lists a doubt.", "r²SCAN+rVV10": 20.6, "PBEsol": 18.3, "LDA": 20.0}, {"member": "(111)", "note": "By formal charges, its ions' shifts give a polarisation in µC/cm² of 2.9 in r²SCAN+rVV10, 3.2 in PBEsol and 3.1 in the LDA. Its own record lists a doubt.", "r²SCAN+rVV10": 17.6, "PBEsol": 15.6, "LDA": 19.5}], "agreement": {"margin": 0.4, "all methods": {"on_each_member's_sign": {"agree": 3, "disagree": 0}, "on_each_pair's_order": {"agree": 3, "disagree": 0}}, "PBEsol against r²SCAN+rVV10": {"on_each_member's_sign": {"agree": 3, "disagree": 0}, "on_each_pair's_order": {"agree": 3, "disagree": 0}, "mean_difference": -2.5, "mean_absolute_difference_as_percent_of_the_mean_size": 14.0, "mean_absolute_difference_in_changes_between_members_as_percent_of_their_mean_size": 22.2}, "LDA against r²SCAN+rVV10": {"on_each_member's_sign": {"agree": 3, "disagree": 0}, "on_each_pair's_order": {"agree": 3, "disagree": 0}, "mean_difference": -0.267, "mean_absolute_difference_as_percent_of_the_mean_size": 8.6, "mean_absolute_difference_in_changes_between_members_as_percent_of_their_mean_size": 74.1}}}, {"quantity": "1000 over the mean static permittivity", "methods_and_checks": ["DFT in VASP at 0 K, in small ordered cells, from structures that the learned potential PET-MAD proposed. Each functional has its own relaxations. A ferroelectric cell's permittivity is that of one frozen domain. So a dopant or strain that makes it more polar can lower it here, and yet raise it at room temperature, by bringing the Curie point nearer. No such permittivity has a check against measurements. Of the checks against measurements that bear on such cells, r²SCAN+rVV10 passed 2 and missed 2, as the members' records say. None was of a superlattice. Undoped SrTiO₃ is slightly ferroelectric here in r²SCAN+rVV10 and PBEsol, but not in the LDA, so a change that undoes this can raise its permittivity. The real crystal isn't polar even when cold, because of its ions' quantum motion, which is left out here."], "members": [{"member": "(001)", "note": "By formal charges, its ions' shifts give a polarisation in µC/cm² of 20.2 in r²SCAN+rVV10, 22.1 in PBEsol and 21.1 in the LDA. Its own record lists a doubt.", "r²SCAN+rVV10": 19.4, "PBEsol": 16.2, "LDA": 16.6}, {"member": "(110)", "note": "By formal charges, its ions' shifts give a polarisation in µC/cm² of 27.1 in r²SCAN+rVV10, 27.9 in PBEsol and 27.4 in the LDA. Its own record lists a doubt.", "r²SCAN+rVV10": 26.1, "PBEsol": 23.5, "LDA": 26.0}, {"member": "(111)", "note": "By formal charges, its ions' shifts give a polarisation in µC/cm² of 2.9 in r²SCAN+rVV10, 3.2 in PBEsol and 3.1 in the LDA. Its own record lists a doubt.", "r²SCAN+rVV10": 17.1, "PBEsol": 15.2, "LDA": 19.1}], "agreement": {"margin": 0.4, "all methods": {"on_each_member's_sign": {"agree": 3, "disagree": 0}, "on_each_pair's_order": {"agree": 2, "disagree": 1}}, "PBEsol against r²SCAN+rVV10": {"on_each_member's_sign": {"agree": 3, "disagree": 0}, "on_each_pair's_order": {"agree": 3, "disagree": 0}, "mean_difference": -2.57, "mean_absolute_difference_as_percent_of_the_mean_size": 12.3, "mean_absolute_difference_in_changes_between_members_as_percent_of_their_mean_size": 14.4}, "LDA against r²SCAN+rVV10": {"on_each_member's_sign": {"agree": 3, "disagree": 0}, "on_each_pair's_order": {"agree": 2, "disagree": 1}, "mean_difference": -0.3, "mean_absolute_difference_as_percent_of_the_mean_size": 7.8, "mean_absolute_difference_in_changes_between_members_as_percent_of_their_mean_size": 53.3}}}, {"quantity": "the permittivity between fields of ±1 MV/cm normal to the layers", "methods_and_checks": ["DFT in VASP at 0 K, in small ordered cells, from structures that the learned potential PET-MAD proposed. Each functional has its own relaxations. Of the checks against measurements that bear on such cells, r²SCAN+rVV10 passed none and missed 1, as the members' records say. None was of a superlattice."], "members": [{"member": "(001)", "note": "Its own record lists a doubt.", "r²SCAN+rVV10": 65.9, "PBEsol": 85.4, "LDA": 80.1}, {"member": "(110)", "note": "Its own record lists a doubt.", "r²SCAN+rVV10": 48.4, "PBEsol": 54.2, "LDA": 50.0}, {"member": "(111)", "note": "Its own record lists a doubt.", "r²SCAN+rVV10": 56.3, "PBEsol": 63.4, "LDA": 51.0}], "agreement": {"margin": 2.0, "all methods": {"on_each_member's_sign": {"agree": 3, "disagree": 0}, "on_each_pair's_order": {"agree": 2, "disagree": 0, "too_close_to_tell": 1}}, "PBEsol against r²SCAN+rVV10": {"on_each_member's_sign": {"agree": 3, "disagree": 0}, "on_each_pair's_order": {"agree": 3, "disagree": 0}, "mean_difference": 10.8, "mean_absolute_difference_as_percent_of_the_mean_size": 19.0, "mean_absolute_difference_in_changes_between_members_as_percent_of_their_mean_size": 78.3}, "LDA against r²SCAN+rVV10": {"on_each_member's_sign": {"agree": 3, "disagree": 0}, "on_each_pair's_order": {"agree": 2, "disagree": 0, "too_close_to_tell": 1}, "mean_difference": 3.5, "mean_absolute_difference_as_percent_of_the_mean_size": 12.4, "mean_absolute_difference_in_changes_between_members_as_percent_of_their_mean_size": 111.4}}}, {"quantity": "the gap, in eV", "methods_and_checks": ["DFT in VASP at 0 K, in small ordered cells, from structures that the learned potential PET-MAD proposed. Each functional has its own relaxations, but for the hybrids and any G₀W₀, which are on the r²SCAN+rVV10 structures. Of the checks against measurements that bear on such cells, HSE06 passed 1 and missed none, as the members' records say. None was of a superlattice."], "members": [{"member": "(001)", "note": "Its own record lists a doubt.", "r²SCAN+rVV10": 3.24, "PBEsol": 2.86, "LDA": 2.7, "HSE06": 4.42, "dielectric-dependent hybrid": 4.64}, {"member": "(110)", "note": "Its own record lists a doubt.", "r²SCAN+rVV10": 3.45, "PBEsol": 3.0, "LDA": 3.01, "HSE06": 4.63, "dielectric-dependent hybrid": 4.91}, {"member": "(111)", "note": "Its own record lists a doubt.", "r²SCAN+rVV10": 3.36, "PBEsol": 2.93, "LDA": 2.95, "HSE06": 4.52, "dielectric-dependent hybrid": 4.67}], "agreement": {"margin": 0.02, "all methods": {"on_each_member's_sign": {"agree": 3, "disagree": 0}, "on_each_pair's_order": {"agree": 3, "disagree": 0}}, "PBEsol against r²SCAN+rVV10": {"on_each_member's_sign": {"agree": 3, "disagree": 0}, "on_each_pair's_order": {"agree": 3, "disagree": 0}, "mean_difference": -0.42, "mean_absolute_difference_as_percent_of_the_mean_size": 12.5, "mean_absolute_difference_in_changes_between_members_as_percent_of_their_mean_size": 33.3}, "LDA against r²SCAN+rVV10": {"on_each_member's_sign": {"agree": 3, "disagree": 0}, "on_each_pair's_order": {"agree": 3, "disagree": 0}, "mean_difference": -0.463, "mean_absolute_difference_as_percent_of_the_mean_size": 13.8, "mean_absolute_difference_in_changes_between_members_as_percent_of_their_mean_size": 61.9}, "HSE06 against r²SCAN+rVV10": {"on_each_member's_sign": {"agree": 3, "disagree": 0}, "on_each_pair's_order": {"agree": 3, "disagree": 0}, "mean_difference": 1.17, "mean_absolute_difference_as_percent_of_the_mean_size": 35.0, "mean_absolute_difference_in_changes_between_members_as_percent_of_their_mean_size": 9.5}, "dielectric-dependent hybrid against r²SCAN+rVV10": {"on_each_member's_sign": {"agree": 3, "disagree": 0}, "on_each_pair's_order": {"agree": 3, "disagree": 0}, "mean_difference": 1.39, "mean_absolute_difference_as_percent_of_the_mean_size": 41.5, "mean_absolute_difference_in_changes_between_members_as_percent_of_their_mean_size": 71.4}}}]}